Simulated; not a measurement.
{"formula": "Ca4Pd4Si3", "space_group": "C2/c", "property": "surface energy and work function", "of": {"face": "(2 0 -1)", "termination": "Ca, with Ca at 0.21 Å and Pd at 0.43 Å beneath it as cut"}, "method": {"name": "r²SCAN on a slab", "program": "dft", "known_error": "In our r²SCAN tests, work functions were 0.2 eV too low on average and up to 0.7 (37 faces of 16 crystals), and five elements' mean surface energies within 21% of measurement; compounds' are untested."}, "notes": ["The surface stress is rough: in our test on one face of a metal, it went from 0.8 to 1.9 N/m with the mesh and the thickness.", "The slab is bare and stoichiometric. A learned potential (PET-OMat) chose its cut and starting positions, from which r²SCAN relaxed it. A reconstruction may have been missed, and no other thickness was tried."], "values": {"surface_energy_J_per_m2": 1.21, "work_function_eV": 2.7, "tensile_surface_stress_averaged_over_directions_N_per_m": 0.5, "outer_atoms_move_out_from_slab_middle_A": {"Ca": -0.12}}, "structure": {"cell": {"a": 20.845, "b": 5.68, "c": 7.825, "beta": 109.33}, "sites": [["Ca", "8f", 0.0676, 0.1336, 0.1736], ["Ca", "8f", 0.1695, 0.3754, 0.9068], ["Pd", "8f", 0.0616, 0.364, 0.5245], ["Pd", "8f", 0.2217, 0.1366, 0.3206], ["Si", "4e", 0, 0.6163, 0.25], ["Si", "8f", 0.1721, 0.1324, 0.5669]], "relaxed_in": "r²SCAN", "starting_structure": "a calculated one from the Materials Project", "slab": {"atoms": 44, "thickness_A": 14.3, "surface_cell": {"a": 5.68, "b": 11.13, "gamma": 75.2}}}, "ground_state": {"method": "r²SCAN", "program": "dft", "energy_above_hull_meV_per_atom": 0, "magnetic_order": "none"}, "notes_on_the_results": {"notes": ["The cut breaks 22.9 Ca–Pd (3.03 to 3.31 Å), 6.5 Ca–Ca (3.49 to 3.70 Å), 6.5 Ca–Si (2.99 to 3.01 Å), 6.5 Pd–Si (2.47 to 2.50 Å) and 3.3 Pd–Pd (2.91 to 2.96 Å) bonds per nm², besides 3.3 Ca–Si (3.45 Å) contacts, for the two new faces together."]}, "run_times": {"this_property": ["The learned potential PET-OMat, first guess at the structure, which DFT may not use (22 atoms): 13 s on 4 vCPUs (AMD EPYC).", "The learned potential PET-OMat, screening and relaxations of candidate slabs, 3 runs (at most 112 atoms): from 69 s (1 face) to 6.5 min (16 faces) on 16 vCPUs, summing to 9.4 min.", "r²SCAN relaxation in a fixed cell, 4 runs (cell with vacuum): from 1.8 min (44 atoms, 35 k-points, 5 steps) to 5.2 min (88 atoms, 14 k-points, 5 steps) on 16 vCPUs (Intel Xeon), summing to 13 min.", "r²SCAN single point, 8 runs: from 60 s (22 atoms, 500 k-points) to 5.2 min (88 atoms, 30 k-points, cell with vacuum) on 16 vCPUs, summing to 19 min.", "Together these used 11 vCPU-hours.", "These runs were for 4 cuts of its faces together."]}}